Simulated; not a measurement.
{"material": "amorphous Si₇₄B₁₆Mg₁₀ oxynitride with 56% N", "family": "silicate glasses and oxynitrides", "design": {"base": "Si", "second": "Mg", "second_percent": 10, "third": "B", "third_percent": 16, "fourth": null, "fourth_percent": 0, "nitrogen": 56}, "nominal_atomic_percent": {"B": 6.61, "Mg": 4.13, "N": 32.88, "O": 25.83, "Si": 30.55}, "method": "One cell of this glass, which learned potentials quenched from the melt and DFT then relaxed. One cell's values scatter about the glass's. Springs kept the hot anions from pairing. So fast a quench leaves more disorder than a real glass has, and the composition may really crystallise or unmix. VASP then calculated the cells in r²SCAN+rVV10 at one k-point, without spin. A cell counts as relaxed if no force is over 0.15 eV/Å. A learned potential proposes how the ions follow a strain or a field, and directions in which it slides are pinned. That can leave one cell's modulus a fifth too high. The moduli are Voigt's averages, an upper bound. Neighbours are counted within 1.32 times the cation's usual distance to its three nearest anions, and their means are over the cations. The mean bond length averages each kind of bond's median. The formation energy is from the elements' crystals and molecules, whose runs had their own cutoff and k-meshes, with no correction. The electrons' responses are plain r²SCAN's. The spectrum is of independent electrons on a finer mesh, with the empty bands raised by HSE06's shift. Tauc's line is fitted where α is 30,000 to 200,000 per cm, and no gap is given where it ends well below the cells' lowest transitions. The index is at 633 nm, from ε∞ in a finite field, with that spectrum's dispersion.", "check_against_measurements": {"summary": "Against measurements on dense films and bulk glasses of oxides and oxynitrides, this method's mean error, and its root-mean-square error in a change, were: density 1% low and 5% (45 cases); Young's modulus 18% low and 21% (29 cases); index 1% high and 3% (34 cases); dielectric constant κ 3% low and 37% (76 cases); Tauc gap 13% low and 23% (31 cases, and 1 with no value). Over amorphous materials of all sorts, they were 1% high and 2% for 50 bond lengths, and 1% high and 13% for 53 coordination numbers. No formation energy or thermal conductivity was compared.", "properties": {"density": {"bar": "met", "least_change_taken_as_resolved": "12%"}, "Young's modulus": {"bar": "missed, with an error in a change of 21% (23% among films), against a bar of 11% and 64% for predicting no change", "least_change_taken_as_resolved": "26%"}, "refractive index": {"bar": "missed, with an error in a change of 4.1% among films, against a bar of 3.5% and 19% for predicting no change", "least_change_taken_as_resolved": "7%"}, "dielectric constant κ": {"bar": "missed, with an error in a change of 37% (45% among films), against a bar of 15% and 90% for predicting no change", "least_change_taken_as_resolved": "57%"}, "Tauc gap": {"bar": "missed, with an error in a change of 23%, against a bar of 9% and 39% for predicting no change", "least_change_taken_as_resolved": "26%"}, "mean bond length": {"bar": "missed, with an error in a change of 2.7% among films, against a bar of 2% and 22% for predicting no change", "least_change_taken_as_resolved": "4%"}, "mean coordination number": {"bar": "missed, with an error in a change of 13% (15% among films), against a bar of 10% and 69% for predicting no change", "least_change_taken_as_resolved": "17%"}}}, "caution": "Some of these results are doubtful; see the notes after them.", "atoms_in_the_cell": {"B": 6, "Mg": 4, "N": 32, "O": 25, "Si": 30}, "density_g_per_cm3": 2.621, "youngs_modulus_gpa": 141.41, "mean_coordination": 3.875, "mean_bond_length_angstrom": 1.72, "formation_energy_ev_per_atom": -1.757, "bulk_modulus_gpa": 89.419, "shear_modulus_gpa": 57.185, "failures": [], "structure_from_the_learned_potential": {"cubic_cell_side_angstrom": 10.587, "positions_angstrom": {"B": [[3.069, 0.995, 1.47], [6.452, 5.802, 9.7], [8.351, 10.544, 7.812], [10.441, 8.493, 10.138], [10.574, 1.383, 4.815], [3.957, 1.463, 10.435]], "Mg": [[2.966, 4.968, 3.9], [8.425, 4.148, 4.293], [2.02, 5.766, 9.162], [2.91, 8.249, 4.031]], "N": [[6.984, 2.848, 5.232], [8.733, 0.751, 8.96], [9.865, 6.929, 3.177], [1.872, 6.565, 4.836], [7.171, 8.199, 2.917], [7.144, 9.667, 0.194], [2.878, 8.359, 1.881], [6.375, 9.889, 4.895], [0.534, 1.824, 9.609], [2.405, 3.058, 3.96], [8.1, 0.617, 6.534], [4.94, 4.677, 4.219], [8.39, 3.509, 2.172], [0.459, 7.713, 0.6], [9.997, 5.161, 5.352], [6.783, 7.252, 9.253], [4.881, 1.8, 3.789], [9.23, 0.891, 1.061], [5.457, 4.982, 9.01], [4.595, 1.857, 9.229], [4.86, 9.503, 8.69], [0.465, 0.647, 5.77], [7.968, 9.126, 7.577], [4.855, 9.697, 2.992], [2.84, 0.137, 7.851], [2.785, 8.306, 6.737], [2.976, 2.195, 0.648], [3.971, 0.193, 0.656], [0.556, 2.831, 1.558], [10.198, 2.233, 3.774], [6.965, 2.724, 8.08], [7.434, 6.022, 4.419]], "O": [[0.198, 9.807, 10.012], [4.614, 3.671, 7.157], [5.36, 8.192, 0.665], [3.028, 0.749, 5.334], [4.949, 7.362, 4.346], [6.881, 1.76, 0.037], [8.77, 3.378, 10.022], [10.231, 3.986, 7.791], [0.917, 4.897, 3.112], [2.597, 0.702, 2.707], [8.72, 6.26, 7.557], [2.542, 8.249, 9.554], [0.797, 6.318, 7.452], [5.614, 6.124, 6.467], [3.143, 5.763, 7.446], [1.745, 2.446, 7.178], [7.01, 0.686, 2.5], [9.582, 7.924, 9.262], [8.463, 7.463, 0.951], [9.749, 5.351, 0.76], [7.129, 5.233, 0.165], [5.43, 1.042, 6.842], [2.59, 6.067, 0.348], [1.662, 3.89, 9.484], [8.658, 8.515, 5.076]], "Si": [[10.024, 5.42, 6.988], [6.0, 8.766, 9.696], [4.193, 9.28, 1.479], [5.841, 5.976, 4.838], [7.172, 8.319, 1.267], [7.518, 0.581, 0.953], [6.899, 1.834, 6.585], [1.455, 2.754, 0.15], [8.346, 7.341, 3.936], [9.877, 6.813, 1.438], [0.785, 2.981, 8.354], [5.84, 8.633, 3.858], [7.762, 9.626, 5.885], [1.947, 0.914, 6.565], [8.441, 4.369, 0.711], [5.399, 3.245, 8.553], [4.514, 0.535, 8.088], [4.703, 5.284, 7.465], [9.561, 2.279, 2.068], [0.334, 5.974, 4.228], [7.876, 2.196, 9.38], [10.024, 0.628, 10.085], [5.849, 0.404, 3.6], [3.166, 1.604, 3.976], [8.277, 7.605, 8.372], [2.185, 7.587, 0.551], [3.13, 9.038, 8.201], [0.979, 3.246, 3.157], [5.579, 3.184, 4.451], [2.119, 6.828, 6.523]]}}, "structure_relaxed_by_dft": {"cubic_cell_side_angstrom": 10.548, "positions_angstrom": {"B": [[3.046, 1.01, 1.469], [6.409, 5.773, 9.678], [8.338, 10.508, 7.789], [10.427, 8.447, 10.074], [10.502, 1.358, 4.834], [3.937, 1.463, 10.392]], "Mg": [[2.95, 4.974, 3.82], [8.388, 4.14, 4.264], [2.025, 5.795, 9.152], [2.916, 8.245, 4.093]], "N": [[6.963, 2.836, 5.185], [8.719, 0.753, 8.929], [9.825, 6.911, 3.158], [1.866, 6.537, 4.802], [7.136, 8.149, 2.898], [7.097, 9.643, 0.191], [2.877, 8.317, 1.908], [6.362, 9.857, 4.878], [0.563, 1.827, 9.586], [2.393, 3.059, 3.988], [8.078, 0.621, 6.51], [4.914, 4.681, 4.193], [8.352, 3.489, 2.177], [0.471, 7.679, 0.591], [9.969, 5.121, 5.314], [6.757, 7.212, 9.221], [4.849, 1.805, 3.783], [9.209, 0.881, 1.058], [5.407, 4.966, 8.983], [4.564, 1.844, 9.178], [4.838, 9.457, 8.639], [0.422, 0.632, 5.806], [7.944, 9.08, 7.552], [4.845, 9.683, 2.978], [2.813, 0.111, 7.822], [2.783, 8.263, 6.677], [2.993, 2.227, 0.661], [3.93, 0.189, 0.64], [0.561, 2.823, 1.57], [10.156, 2.207, 3.781], [6.94, 2.727, 8.041], [7.408, 6.016, 4.43]], "O": [[0.222, 9.763, 9.943], [4.604, 3.659, 7.093], [5.34, 8.147, 0.669], [2.989, 0.707, 5.304], [4.916, 7.354, 4.33], [6.857, 1.774, 0.034], [8.748, 3.379, 9.988], [10.192, 3.939, 7.743], [0.922, 4.886, 3.079], [2.564, 0.709, 2.701], [8.671, 6.195, 7.523], [2.555, 8.122, 9.492], [0.782, 6.286, 7.417], [5.567, 6.137, 6.446], [3.117, 5.739, 7.428], [1.776, 2.442, 7.147], [6.998, 0.711, 2.499], [9.58, 7.864, 9.195], [8.444, 7.47, 0.919], [9.701, 5.329, 0.76], [7.07, 5.206, 0.196], [5.404, 1.049, 6.794], [2.577, 6.001, 0.415], [1.672, 3.906, 9.442], [8.644, 8.507, 5.048]], "Si": [[9.981, 5.375, 6.95], [5.983, 8.731, 9.648], [4.17, 9.252, 1.476], [5.811, 5.972, 4.824], [7.13, 8.285, 1.253], [7.495, 0.588, 0.946], [6.88, 1.841, 6.55], [1.468, 2.782, 0.163], [8.318, 7.323, 3.922], [9.838, 6.795, 1.423], [0.808, 2.969, 8.323], [5.819, 8.614, 3.84], [7.736, 9.598, 5.874], [1.925, 0.893, 6.549], [8.391, 4.351, 0.721], [5.365, 3.228, 8.513], [4.487, 0.527, 8.038], [4.677, 5.268, 7.437], [9.525, 2.263, 2.074], [0.331, 5.953, 4.197], [7.859, 2.2, 9.333], [10.013, 0.623, 10.051], [5.836, 0.423, 3.599], [3.142, 1.597, 3.972], [8.251, 7.552, 8.337], [2.188, 7.533, 0.593], [3.127, 8.977, 8.154], [0.974, 3.232, 3.173], [5.549, 3.191, 4.431], [2.105, 6.784, 6.486]]}}, "notes_on_the_results": {"known_limit": "Over the 6 cells of amorphous Si₇₄B₁₆Mg₁₀ oxynitride with 56% N, 5 of the 39 B atoms have only two neighbours. The learned potential's fast quench often leaves such atoms, so boron's coordination here, and the properties that depend on it, needn't be a real glass's."}, "run_times": ["melt and quench on the learned potential PET-MAD-S 1.6 (with VASP's single points, to correct its pressure), 6 runs (97 to 102 atoms): 4,651 to 8,403 s each on 4 vCPUs (AMD EPYC, Intel Xeon).", "r²SCAN+rVV10 relaxation in VASP, 6 runs (97 to 102 atoms): 195 to 1,135 s each on 16 vCPUs (AMD EPYC, Intel Xeon).", "r²SCAN response to a field in VASP, 4 runs (97 to 102 atoms): 527 to 962 s each on 16 vCPUs (AMD EPYC, Intel Xeon).", "r²SCAN+rVV10 force constants in VASP, 4 runs (97 to 102 atoms): 288 to 735 s each on 16 vCPUs (AMD EPYC, Intel Xeon).", "r²SCAN+rVV10 elastic constants in VASP, 6 runs (97 to 102 atoms): 587 to 1,111 s each on 16 vCPUs (AMD EPYC, Intel Xeon).", "HSE06 levels in VASP, 4 runs (97 to 102 atoms): 74 to 137 s each on 16 vCPUs (AMD EPYC, Intel Xeon).", "r²SCAN optical spectrum in VASP, 4 runs (97 to 102 atoms): 398 to 675 s each on 16 vCPUs (AMD EPYC, Intel Xeon)."]}